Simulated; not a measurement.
{"material": "amorphous SiO₂/largely crystalline HfO₂ with an oxide layer of 75% Al and 25% La", "family": "dipole layers between amorphous silica and largely crystalline hafnia", "design": {"dopant": "Al", "codopant": "La", "share": 25}, "added_cations_1e14_per_cm2": {"Al": 5.44, "La": 1.81}, "method": "Learned potentials made this structure. NEP89 quenched the two films, and PET-MAD relaxed them, and then, with every mass set to 25 u, melted the middle of the stack at 5000 K, held it at 3200 K for 4.5 ps, cooled it to 1400 K in 9 ps and then to 100 K, and relaxed it. r²SCAN at 500 eV (PAW, Γ point, dipole correction) then relaxed it for up to 12 steps, towards 0.12 eV/Å. Atoms tagged 0 stayed where the potentials put them, and those tagged 2 moved as one body. The undoped stacks' and crystalline oxides' values were calculated beforehand in the DFT code, with the same PAW files. A threshold shift is the vacuum step of a blank, which is the same stack with a layer of HfO₂, less this stack's.", "check_against_measurements": "This method missed its check: for six elements, differences between mean shifts were 0.32 V off, where 0.25 was allowed and predicting no change gives 0.44. That supports a large change's direction, and not its size. The other quantities are unchecked. Measured with Al alone, in other stacks: +40 mV for each 10¹⁴/cm² (Suarez-Segovia et al., IEEE Electron Device Letters), and +0.12 V for 0.56 nm of its oxide (Zheng et al., IEEE Transactions on Electron Devices, 2022).", "limits": "There is no silicon channel, gate metal or fixed charge, and the layer was put at the interface by hand. The potentials have no explicit long-range electrostatics. PET-MAD's energies favour large dipoles more than r²SCAN's do, so it probably exaggerates differences between layers. The slab's free faces can set its gap. The melt's height is fixed by an assumed volume for each oxide, which the added thickness mostly repeats.", "note": "This is one small glass. Its step scatters from glass to glass by 0.6 to 1.2 V, depending on the layer, so only the mean of many is a prediction. A state's shares are as the DFT code divides it among the atoms, and another division would give other shares.", "zero_of_the_shifts": "The blank only adds HfO₂ to HfO₂, which should shift nothing, yet its vacuum step lies 0.26 ± 0.05 V from that of the stack with no layer, for an unknown cause. So the zero of these shifts is unsure by about that much, and those from the blank were mostly more negative than the measured ones. This layer's mean shift is negative from the blank and positive from the stack with no layer, so the calculation doesn't show which way it moves a threshold.", "threshold_shift_of_all_cells_V": {"mean": -0.22, "standard_error": 0.081, "cells": 126, "mean_from_the_stack_with_no_layer": 0.052}, "r2SCAN": {"vacuum_step_hafnia_less_silica_eV": -1.318, "slab_gap_eV": 3.856, "highest_filled_state_shares": {"Si": 0.02, "O": 0.94, "Hf": 0.01, "Al": 0.0, "La": 0.02}, "lowest_empty_state_shares": {"Si": 0.0, "O": 0.34, "Hf": 0.36, "Al": 0.01, "La": 0.29}, "threshold_shift_V": 0.077, "largest_force_left_eV_per_angstrom": 0.056, "dopants": {"Al": {"effective_coordination_number": 4.0, "oxygen_bond_angstrom": 1.783, "share_of_its_oxygens_on_Si": 0.39, "share_of_its_oxygens_on_Hf": 0.78}, "La": {"effective_coordination_number": 3.95, "oxygen_bond_angstrom": 2.325, "share_of_its_oxygens_on_Si": 0.22, "share_of_its_oxygens_on_Hf": 0.78}}, "Si_O_Si_bridges": 41, "oxygens_on_one_Si": 14, "O_O_bonds": 0}, "structure_from_the_learned_potentials": {"cell_angstrom": [10.5, 10.5, 29.0], "elements": "Si Si O O O O Si Si O Si Si Si O O Si O O O O O Si Si Si O Si Si O O Si Si O Si O O O O O Si Si O O O O O O O O O O O Si O Si O O O Si O O O Si O O O O O O O O Si Si O O O O O Hf Hf Hf O O O Hf O O O O O Hf O Hf O Hf O O O O Hf O O Hf O Hf Hf Hf O O Hf Hf O Hf O O O O O Hf O O O O O Hf Hf Hf O Hf O Hf O O O O O O Hf O O O O O Hf O Hf O O O O Al O La O O Al Al O Al O O O La O Al Al", "tags": "11101110100010000010101010011111000100001110011001001010010111100110010111211111121212222121212112221222111211222212111221212112221111222222112111111111111111111111", "positions_angstrom": [[4.465, 10.011, 14.858], [8.207, 0.971, 9.329], [2.27, 5.864, 9.782], [2.651, 1.291, 7.331], [5.427, 2.111, 12.069], [8.528, 8.382, 12.792], [6.028, 0.813, 12.885], [8.625, 1.405, 6.222], [5.995, 7.895, 12.622], [2.862, 2.906, 7.262], [1.826, 6.92, 8.614], [10.411, 3.842, 6.172], [3.912, 8.48, 15.05], [6.499, 3.457, 7.495], [7.624, 4.631, 7.539], [4.256, 3.054, 6.34], [7.015, 5.874, 6.715], [8.949, 10.359, 5.799], [8.979, 10.208, 15.391], [7.37, 8.236, 5.673], [0.192, 0.473, 11.197], [3.783, 0.12, 7.369], [2.697, 4.306, 10.073], [3.461, 9.398, 6.338], [7.206, 8.697, 11.965], [7.291, 8.768, 8.88], [8.755, 1.414, 7.865], [9.097, 4.873, 15.149], [0.16, 3.522, 11.76], [7.878, 3.917, 10.377], [1.019, 1.844, 15.868], [5.046, 4.68, 14.959], [2.096, 7.242, 5.468], [6.136, 8.044, 7.99], [7.091, 1.838, 5.736], [4.927, 4.454, 13.355], [9.135, 4.276, 7.085], [0.604, 6.722, 5.956], [6.324, 7.329, 6.526], [3.176, 3.6, 8.72], [4.757, 10.413, 13.331], [5.877, 9.668, 15.672], [7.661, 2.344, 10.014], [7.843, 4.937, 9.103], [9.776, 2.42, 5.59], [7.32, 8.156, 10.378], [1.55, 8.383, 9.251], [1.421, 3.504, 6.755], [3.222, 7.095, 7.791], [9.307, 4.122, 11.08], [3.409, 7.758, 6.313], [8.639, 8.682, 7.92], [5.271, 3.703, 11.96], [4.869, 7.239, 5.804], [3.334, 8.924, 11.122], [10.0, 7.893, 5.691], [8.78, 8.806, 6.272], [1.549, 0.284, 10.295], [7.026, 10.352, 9.127], [6.63, 4.347, 11.345], [8.0, 4.088, 15.966], [3.982, 3.682, 15.768], [1.428, 3.649, 10.745], [5.224, 0.85, 7.144], [3.758, 9.966, 8.83], [0.033, 1.928, 11.904], [4.036, 4.285, 11.018], [0.204, 5.249, 5.335], [0.657, 6.54, 7.573], [2.551, 9.547, 9.905], [5.748, 2.313, 6.623], [9.414, 0.325, 10.186], [2.646, 6.758, 12.959], [5.193, 3.99, 18.3], [7.892, 2.473, 23.66], [7.511, 7.406, 18.719], [2.222, 7.32, 14.655], [7.334, 4.168, 19.274], [5.621, 7.647, 19.379], [1.956, 9.958, 17.46], [3.906, 0.298, 19.221], [2.642, 5.977, 23.653], [9.92, 9.067, 13.992], [10.334, 2.476, 23.602], [1.339, 9.28, 14.916], [7.894, 5.971, 23.655], [2.636, 9.476, 23.657], [10.288, 7.728, 21.646], [9.039, 7.725, 23.232], [1.573, 5.423, 15.47], [6.452, 9.472, 22.132], [1.246, 2.551, 20.025], [9.04, 0.722, 23.234], [0.144, 7.145, 14.239], [7.565, 4.219, 21.843], [6.408, 2.442, 20.04], [9.076, 9.335, 20.007], [3.786, 0.724, 23.232], [5.038, 0.723, 21.648], [7.567, 0.72, 21.846], [3.988, 4.746, 19.682], [5.038, 7.722, 21.646], [3.786, 7.726, 23.229], [3.788, 4.225, 23.234], [9.089, 0.712, 19.63], [0.111, 3.69, 17.485], [0.797, 6.13, 20.0], [1.202, 5.978, 22.126], [1.966, 3.766, 16.653], [6.093, 5.686, 20.032], [6.452, 5.972, 22.131], [7.566, 7.724, 21.844], [5.038, 4.223, 21.649], [10.289, 0.724, 21.646], [1.417, 9.504, 19.984], [10.335, 5.977, 23.599], [9.352, 7.408, 19.726], [7.186, 7.299, 15.966], [3.748, 6.64, 19.649], [2.316, 7.728, 21.838], [2.317, 0.727, 21.841], [6.223, 9.448, 20.036], [6.451, 2.47, 22.132], [5.786, 0.719, 19.191], [1.2, 9.477, 22.127], [8.934, 2.894, 19.515], [2.03, 0.736, 19.026], [10.33, 9.477, 23.602], [1.203, 2.476, 22.129], [2.641, 2.476, 23.658], [3.502, 0.621, 15.462], [4.678, 6.174, 15.362], [9.909, 7.213, 17.796], [8.835, 5.407, 19.817], [5.077, 9.472, 23.6], [9.039, 4.221, 23.23], [5.083, 2.472, 23.606], [5.085, 5.976, 23.605], [7.887, 9.473, 23.665], [2.317, 4.226, 21.843], [0.427, 4.298, 13.116], [0.107, 4.22, 19.492], [10.289, 4.222, 21.644], [7.325, 0.578, 16.022], [10.416, 0.965, 18.21], [6.781, 1.316, 14.233], [7.885, 4.908, 17.402], [2.946, 2.288, 17.732], [8.227, 6.798, 17.202], [2.379, 4.745, 18.382], [2.05, 7.826, 18.518], [6.952, 10.344, 11.965], [8.461, 2.505, 16.276], [4.555, 2.719, 17.159], [0.053, 5.393, 14.383], [6.499, 4.074, 15.384], [1.862, 0.204, 15.865], [5.723, 1.484, 17.239], [0.194, 9.96, 12.429], [7.685, 0.439, 18.226], [4.328, 7.033, 11.531], [4.806, 7.921, 17.635], [5.484, 7.732, 15.962], [10.102, 2.075, 16.884]]}, "structure_after_r2SCAN": {"cell_angstrom": [10.5, 10.5, 29.0], "elements": "Si Si O O O O Si Si O Si Si Si O O Si O O O O O Si Si Si O Si Si O O Si Si O Si O O O O O Si Si O O O O O O O O O O O Si O Si O O O Si O O O Si O O O O O O O O Si Si O O O O O Hf Hf Hf O O O Hf O O O O O Hf O Hf O Hf O O O O Hf O O Hf O Hf Hf Hf O O Hf Hf O Hf O O O O O Hf O O O O O Hf Hf Hf O Hf O Hf O O O O O O Hf O O O O O Hf O Hf O O O O Al O La O O Al Al O Al O O O La O Al Al", "tags": "11101110100010000010101010011111000100001110011001001010010111100110010111211111121212222121212112221222111211222212111221212112221111222222112111111111111111111111", "positions_angstrom": [[4.524, 9.777, 14.789], [8.219, 0.954, 9.323], [2.272, 5.849, 9.773], [2.651, 1.291, 7.331], [5.404, 1.987, 12.03], [8.537, 8.284, 12.79], [6.009, 0.689, 12.848], [8.625, 1.405, 6.222], [6.01, 7.782, 12.575], [2.862, 2.906, 7.262], [1.826, 6.92, 8.614], [10.411, 3.842, 6.172], [3.975, 8.243, 14.95], [6.499, 3.457, 7.495], [7.624, 4.631, 7.539], [4.256, 3.054, 6.34], [7.015, 5.874, 6.715], [8.949, 10.359, 5.799], [9.073, 10.06, 15.365], [7.37, 8.236, 5.673], [0.2, 0.422, 11.18], [3.783, 0.12, 7.369], [2.614, 4.267, 10.06], [3.461, 9.398, 6.338], [7.227, 8.606, 11.95], [7.291, 8.768, 8.88], [8.755, 1.414, 7.865], [9.118, 4.649, 15.107], [0.102, 3.468, 11.728], [7.821, 3.895, 10.367], [1.06, 1.587, 15.755], [5.047, 4.438, 14.945], [2.096, 7.242, 5.468], [6.136, 8.044, 7.99], [7.091, 1.838, 5.736], [4.913, 4.288, 13.34], [9.135, 4.276, 7.085], [0.604, 6.722, 5.956], [6.324, 7.329, 6.526], [3.176, 3.6, 8.72], [4.747, 10.267, 13.276], [5.95, 9.413, 15.563], [7.66, 2.322, 10.0], [7.843, 4.937, 9.103], [9.776, 2.42, 5.59], [7.354, 8.111, 10.354], [1.544, 8.381, 9.241], [1.421, 3.504, 6.755], [3.222, 7.095, 7.791], [9.194, 4.088, 11.181], [3.409, 7.758, 6.313], [8.639, 8.682, 7.92], [5.192, 3.573, 11.924], [4.869, 7.239, 5.804], [3.38, 8.815, 11.072], [10.0, 7.893, 5.691], [8.78, 8.806, 6.272], [1.595, 0.252, 10.335], [7.026, 10.352, 9.127], [6.492, 4.282, 11.248], [8.015, 3.836, 15.899], [3.986, 3.408, 15.704], [1.263, 3.636, 10.59], [5.224, 0.85, 7.144], [3.758, 9.966, 8.83], [0.019, 1.874, 11.884], [3.899, 4.155, 11.067], [0.204, 5.249, 5.335], [0.657, 6.54, 7.573], [2.573, 9.511, 9.907], [5.748, 2.313, 6.623], [9.441, 0.292, 10.143], [2.714, 6.551, 12.885], [5.169, 3.658, 18.224], [7.895, 2.144, 23.577], [7.527, 7.087, 18.649], [2.274, 7.111, 14.569], [7.35, 3.848, 19.205], [5.643, 7.339, 19.291], [1.961, 9.665, 17.353], [3.922, 0.011, 19.108], [2.645, 5.648, 23.57], [9.986, 8.921, 13.945], [10.336, 2.147, 23.52], [1.438, 9.094, 14.772], [7.897, 5.642, 23.572], [2.638, 9.148, 23.574], [10.29, 7.399, 21.563], [9.041, 7.396, 23.149], [1.59, 5.233, 15.452], [6.454, 9.144, 22.049], [1.237, 2.217, 19.95], [9.042, 0.393, 23.152], [0.173, 6.977, 14.199], [7.568, 3.89, 21.76], [6.399, 2.126, 19.965], [9.048, 9.018, 19.948], [3.788, 0.395, 23.15], [5.041, 0.394, 21.565], [7.57, 0.391, 21.763], [3.998, 4.43, 19.604], [5.041, 7.393, 21.563], [3.789, 7.396, 23.146], [3.791, 3.896, 23.151], [9.134, 0.385, 19.521], [0.113, 3.377, 17.4], [0.806, 5.824, 19.916], [1.205, 5.648, 22.043], [1.961, 3.512, 16.577], [6.098, 5.359, 19.95], [6.455, 5.642, 22.048], [7.569, 7.395, 21.761], [5.041, 3.894, 21.566], [10.292, 0.395, 21.564], [1.419, 9.19, 19.888], [10.338, 5.648, 23.517], [9.363, 7.094, 19.648], [7.2, 7.016, 15.897], [3.771, 6.328, 19.525], [2.319, 7.399, 21.755], [2.32, 0.398, 21.758], [6.221, 9.132, 19.961], [6.454, 2.141, 22.05], [5.804, 0.406, 19.111], [1.202, 9.148, 22.044], [8.936, 2.57, 19.427], [2.043, 0.431, 18.93], [10.333, 9.148, 23.519], [1.205, 2.147, 22.046], [2.644, 2.148, 23.575], [3.6, 0.372, 15.481], [4.668, 5.92, 15.395], [9.918, 6.912, 17.713], [8.847, 5.088, 19.75], [5.08, 9.144, 23.517], [9.042, 3.892, 23.147], [5.086, 2.144, 23.523], [5.087, 5.648, 23.523], [7.89, 9.144, 23.582], [2.32, 3.897, 21.76], [0.487, 4.205, 13.074], [0.118, 3.9, 19.405], [10.291, 3.893, 21.561], [7.35, 0.347, 15.959], [10.438, 0.668, 18.092], [6.762, 1.148, 14.208], [7.89, 4.626, 17.346], [2.918, 1.993, 17.648], [8.24, 6.5, 17.125], [2.361, 4.419, 18.339], [2.05, 7.504, 18.41], [6.958, 10.244, 11.933], [8.472, 2.26, 16.198], [4.53, 2.384, 17.068], [0.068, 5.234, 14.377], [6.516, 3.842, 15.314], [1.932, -0.027, 15.782], [5.755, 1.207, 17.173], [0.175, 9.882, 12.388], [7.706, 0.127, 18.143], [4.38, 6.915, 11.431], [4.849, 7.712, 17.564], [5.514, 7.487, 15.892], [10.12, 1.767, 16.751]]}, "run_times": ["melt and quench of 2 cells with the learned potential PET-MAD, 64 runs (164 atoms): 3,128 to 5,920 s each on 4 vCPUs (AMD EPYC).", "r²SCAN relaxation, 128 runs (164 atoms): 128 to 1,549 s each on 16 vCPUs (AMD EPYC, Intel Xeon).", "HSE06 single point, 4 runs (164 atoms): 584 to 747 s each on 16 vCPUs (Intel Xeon)."]}